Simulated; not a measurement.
{"formula": "BaSrMgAsP", "space_group": "Cmc2_1", "property": "refractive index and optical absorption", "method": {"name": "r²SCAN+rVV10 by independent particles, moved to HSE06's gap, without excitons, local fields, phonons or spin–orbit coupling", "program": "dft", "known_error": "In our tests on 54 crystals with direct gaps over 1.2 eV, it missed the refractive index measured below the gap by 3% on average, while Abbe numbers were about a quarter too high, and absorption near the edge was often only half the measured."}, "notes": ["The onsets share the error of HSE06's gap. In our tests on 150 semiconductors to which it gave 1 to 4 eV, HSE06 missed the measured gap by 0.3 eV on average, and was up to about 1 eV too narrow in ionic ones.", "Coordinates of k are in the reciprocal axes of the conventional cell.", "The remaining notes are on the crystal's structure and ground state.", "The gap in r²SCAN+rVV10 is typically 20 to 30% too narrow, by our tests."], "caution": "Some of these results are doubtful; see the notes after them.", "values": {"refractive_index_at_long_wavelengths": 2.79, "electronic_permittivity": 7.79, "refractive_index_at_589_nm": 3.44, "refractive_index_at_589_nm_by_polarisation": {"along a": 3.36, "along b": 3.38, "along c": 3.59}, "birefringence_at_long_wavelengths": 0.063, "birefringence_at_589_nm": 0.231, "abbe_number": null, "onset_of_direct_absorption_at_1_per_μm_eV": 1.77, "onset_above_band_gap_eV": 0.15, "onset_of_direct_absorption_at_10_per_μm_eV": 2.3, "direct_absorption_at_589_nm_per_μm": 3.3, "efficiency_of_an_ideal_solar_cell_0.5_μm_thick_by_direct_absorption_percent": 23.7}, "structure": {"cell": {"a": 4.392, "b": 16.249, "c": 8.208}, "sites": [["Ba", "4a", 0, 0.0529, 0], ["Sr", "4a", 0, 0.2043, 0.3456], ["Mg", "4a", 0, 0.4018, 0.1406], ["As", "4a", 0, 0.4423, 0.8102], ["P", "4a", 0, 0.1774, 0.708]], "relaxed_in": "r²SCAN+rVV10", "starting_structure": "a calculated one from the Open Quantum Materials Database"}, "ground_state": {"method": "r²SCAN+rVV10", "program": "dft", "energy_above_hull_meV_per_atom": 46, "magnetic_order": "none"}, "notes_on_the_results": {"notes": ["Every transition is moved up by 0.26 eV, which makes the least direct gap 1.72 eV, as in HSE06. The band gap in HSE06 is 1.62 eV, and without phonons nothing is absorbed between the two.", "The transition across r²SCAN+rVV10's least direct gap, at the zone-boundary point k = (0, 1, 0), is weak: its Kane energy 2|p|²/m is 0.48 eV, as a mean over polarisations (1.4 along a, 0.00 along b and 0.00 along c). The first transition at that point whose mean Kane energy is 1 eV or more lies 0.91 eV higher.", "Some polarisation reaches 1 per μm at 1.72 eV, and at 2.02 eV all of them do, a spread of 0.30 eV. By axis, it is first reached at 1.72 eV along a, 1.99 eV along b and 2.02 eV along c.", "Up to 9 eV, the mean ε₂, smoothed by 0.1 eV, has a peak of 11 at 4.6 eV.", "Light of 589 nm lies above the direct gap, so the index there is the real part of a complex one, which we haven't tested and which can change fast with the wavelength. The mean index rises by 0.4057 from 656 to 486 nm, for an Abbe number of 6.0, which doesn't count, since the crystal absorbs at or near those wavelengths.", "Sunlight (AM1.5G) offers 24.9 mA/cm² above the band gap of 1.62 eV, of which a film 500 nm thick on a mirror, with no reflection at its front, absorbs 19.6 by direct transitions. With only the radiative loss of a perfect absorber with that gap, a film's efficiency would be 23.7%."]}, "run_times": {"this_property": ["HSE06 single point with band energies (10 atoms, 48 k-points, bands at 1 k-point): 21 s on 16 vCPUs (AMD EPYC).", "r²SCAN+rVV10 single point with independent-particle optics (10 atoms, 60 k-points, 30-point k-mesh for the optics, 122 bands, k·p interpolation between the k-points): 66 s on 4 vCPUs (AMD EPYC).", "r²SCAN+rVV10 single point with independent-particle optics (10 atoms, 60 k-points, 1 k-point for the optics, 37 empty bands): 31 s on 4 vCPUs (AMD EPYC).", "Together these used 12 vCPU-minutes."]}}